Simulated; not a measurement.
{"subject": "a clean grain boundary", "material": "Zr (hcp)", "boundary": "(21-34) twin boundary", "method": "Plane-wave PAW DFT in our DFT code, at 0 K, without vibrations or spin–orbit coupling. The cell is a periodic bicrystal of 64 atoms, with two equivalent boundaries about 13 Å apart. r²SCAN relaxed its atoms (to 0.01 eV/Å, from a shaken start in place of the program's test for saddles) and its third vector, with the other two held at r²SCAN's bulk lattice. The boundary's energy is the bicrystal's excess over the perfect crystal, on the same k-points in the plane. The work of separation is the energy to part one boundary into two faces in the same repeat, so it has no plastic work and no larger reconstruction. The faces are as the cut leaves them, and may keep part of the boundary. r²SCAN relaxed the faces on a coarser mesh, and their energy is on the bicrystal's. The values in PBEsol and RPBE are single points on r²SCAN's structures, scaled evenly to each method's own bulk volume. The bicrystal's mesh has 60 k-points, a Gaussian smearing of 0.15 eV is extrapolated to none, and the smooth cutoff's middle is 450 eV in r²SCAN, 450 eV in PBEsol and 450 eV in RPBE. The search for lower electronic states was on for these energies.", "search": "Potentials only proposed the structures. 806 trials, many with annealing, varied the grains' slide and the boundary's number of atoms, in repeats of up to 2 coincidence cells. Most ran on the learned potential NEP89, and the learned potential PET-MAD ranked the best. The first two searches, which were independent, ended on the same energy. r²SCAN relaxed 6 candidates, and this is the lowest that ended soundly, or the simplest within 0.003 J/m² plus 0.7% of it. The cut is the weakest that the potential found among 47 flat and wavy ones, with the two weakest compared in r²SCAN.", "lab_check": "This sort missed its lab check, of clean boundaries in metals. The median of three of our higher-energy boundaries stood for a polycrystal. The energies were measured hot, and ours are at 0 K. Works of separation are unchecked.", "our_tests": "These are of samples from all our crystals. Of 62 boundaries searched again, about three times as long and from other seeds, 4 fell by 3 to 5% in energy and no other by over 1%. In 30, grains 1.7 times as thick changed the energy by 1.3% on average (at most 6.5%), and the excess volume by 0.03 Å (10% of its mean). Relaxing 13 again, with no symmetry and the program's own tolerances and test for saddles, left 12 within 0.5%, while one grain of the other transformed. On six, VASP's r²SCAN was within 3% of our DFT code's in the work of separation, and in the energy within 4%, or 0.003 J/m² for a twin of 0.02.", "doubts": ["In our r²SCAN single points the ω phase lies about 15 meV an atom below hcp, so an ω-like core would be favoured.", "Some of these results are doubtful; see the notes after them."], "geometry": {"relation": "The upper grain is the lower one turned by 180° about the boundary's normal.", "disorientation_deg": 81, "lower_grain's_directions": {"x": "[01-1-1]"}, "r²SCAN_lattice_constants_A": [3.245, 3.245, 5.154], "in_series": ["twins by 180° about the boundary's normal"]}, "boundary_energy_J_m2": {"r²SCAN": 0.66, "PBEsol": 0.594, "RPBE": 0.627}, "work_of_separation_J_m2": {"r²SCAN": 3.1, "PBEsol": 3.25, "RPBE": 2.64}, "agreement": "The methods agree on the sign of the boundary's energy, and span 10% of r²SCAN's value. The methods agree on the sign of the work of separation, and span 20% of r²SCAN's value.", "r²SCAN_plain_faces": {"about": "r²SCAN relaxed the perfect crystal's slab, 14 Å thick or more and in its smallest repeat, at the flat cut on this plane that the potential found weakest. Where the grains' planes differ, it's the mean of their two slabs. The work to those faces is the work of that cleaving less the boundary's energy.", "work_of_cleaving_the_perfect_crystal_J_m2": 3.77, "work_of_separation_to_those_faces_J_m2": 3.11}, "r²SCAN_form": {"about": "A bond joins atoms within 3.9 Å. An atom is disturbed if its nearest shells, of twelve or more atoms, lie, as a root mean square, over a tenth of the shortest bond from their places in either grain. A hole's radius is the distance from its middle to the nearest nucleus. Counts are for one boundary.", "excess_volume_A3_per_A2": 0.06, "repeat_in_coincidence_cells": 1, "repeat's_area_A2": 57.3, "the_boundary's_plane_is": "no mirror or glide plane", "disturbed_atoms_per_nm2": 31.4, "net_bonds_missing_per_nm2": -1.7, "bonds_cut_in_separation_per_nm2": 40.1, "shortest_distances_A": {"bicrystal": {"Zr–Zr": 2.88}, "bulk": {"Zr–Zr": 3.19}}, "roomiest_hole's_radius_A": {"bicrystal": 2.26, "bulk": 2.27}}, "r²SCAN_sites": {"about": "The 12 most disturbed of the boundary's unlike sites, and then the bulk's.", "columns": ["element", "height_over_the_boundary_A", "in_each_repeat", "bonds", "shortest_bond_A", "mean_bond_A", "voronoi_volume_A3"], "rows": [["Zr", -0.32, 1, 12, 2.88, 3.25, 22.8], ["Zr", -0.35, 1, 13, 2.92, 3.36, 24.8], ["Zr", 0.36, 1, 12, 2.92, 3.28, 23.6], ["Zr", -0.16, 1, 13, 2.97, 3.36, 25.3], ["Zr", 1.27, 1, 12, 2.92, 3.25, 23.1], ["Zr", 1.11, 1, 12, 2.92, 3.28, 23.6], ["Zr", -1.51, 1, 11, 2.92, 3.15, 22.4], ["Zr", -1.78, 1, 12, 2.92, 3.24, 23.3], ["Zr", 1.8, 1, 12, 2.9, 3.29, 24.1], ["Zr", 1.86, 1, 14, 2.89, 3.36, 24.4], ["Zr", -1.89, 1, 13, 3.05, 3.33, 24.7], ["Zr", 2.78, 1, 11, 2.9, 3.15, 22.4], ["Zr", "bulk", null, 12, 3.19, 3.22, 23.5]]}, "r²SCAN_other_forms": [{"repeat_in_coincidence_cells": 1, "boundary_energy_J_m2": 0.675, "excess_volume_A3_per_A2": 0.07}, {"repeat_in_coincidence_cells": 2, "boundary_energy_J_m2": 0.718, "excess_volume_A3_per_A2": 0.08}], "r²SCAN_structure": {"about": "The relaxed bicrystal, in Cartesian Å. One boundary lies at z = 13.18, and the other at about 0.", "cell": [[7.626, 0.0, 0.0], [-3.483, 7.52, 0.0], [0.0, 0.0, 26.353]], "atoms": ["Zr -0.42 3.70 0.36", "Zr 4.41 3.00 1.11", "Zr 2.03 5.04 1.27", "Zr -1.18 6.23 1.80", "Zr 7.21 0.45 1.86", "Zr 4.39 0.47 2.78", "Zr 1.97 2.45 2.95", "Zr -1.09 3.07 3.43", "Zr 4.03 5.00 3.55", "Zr 0.93 5.23 4.29", "Zr -1.51 7.32 4.63", "Zr 6.54 0.19 5.01", "Zr 4.08 2.26 5.33", "Zr 0.92 2.49 5.95", "Zr -1.55 4.54 6.18", "Zr 3.04 4.95 6.64", "Zr 0.60 6.95 6.91", "Zr -2.60 7.19 7.59", "Zr 6.06 1.68 7.84", "Zr 3.04 2.11 8.32", "Zr 0.61 4.18 8.52", "Zr 4.99 4.36 9.15", "Zr 2.53 6.43 9.63", "Zr -0.47 6.87 9.84", "Zr 0.56 1.41 10.08", "Zr 5.09 1.69 10.95", "Zr 2.53 3.48 11.28", "Zr -0.43 4.17 11.39", "Zr 4.81 6.06 11.67", "Zr 2.96 0.20 12.83", "Zr -0.19 1.35 12.86", "Zr 2.16 6.10 13.02", "Zr 4.57 3.82 13.53", "Zr -0.27 4.52 14.28", "Zr 2.12 2.48 14.44", "Zr 5.32 1.29 14.98", "Zr -3.06 7.07 15.04", "Zr -0.25 7.05 15.96", "Zr 2.17 5.07 16.13", "Zr 5.23 4.45 16.60", "Zr 0.11 2.52 16.73", "Zr 3.22 2.29 17.47", "Zr 5.65 0.20 17.81", "Zr -2.40 7.33 18.19", "Zr 0.07 5.26 18.51", "Zr 3.23 5.03 19.13", "Zr 5.69 2.98 19.35", "Zr 1.10 2.57 19.82", "Zr 3.54 0.57 20.09", "Zr 6.75 0.33 20.77", "Zr -1.92 5.84 21.01", "Zr 1.10 5.41 21.50", "Zr 3.53 3.34 21.70", "Zr -0.85 3.16 22.33", "Zr 1.62 1.09 22.80", "Zr 4.61 0.65 23.02", "Zr 3.59 6.11 23.25", "Zr -0.95 5.83 24.13", "Zr 1.61 4.04 24.46", "Zr 4.58 3.35 24.57", "Zr -0.66 1.46 24.84", "Zr 1.18 7.32 26.01", "Zr 4.33 6.17 26.03", "Zr 1.98 1.42 26.19"]}, "notes_on_the_results": {"doubts": ["The grains are distorted even in their middles (an atom's neighbours lie up to 0.16 Å from their places), so the two boundaries interact. ", "Its other forms may differ from it only in their grains' thickness.", "56% of the cell's atoms fit neither grain, so this is a wide layer, perhaps of another phase, whose energy needn't be a sharp boundary's and may depend on the cell.", "In r²SCAN the cleaved cell is spin-polarised."]}, "run_times": ["search for the boundary's low forms, on the learned potential NEP89 (in LAMMPS) and the learned potential PET-MAD, 2 runs: 470 to 485 s each on 16 vCPUs (AMD EPYC).", "r²SCAN relaxation of the bulk, in our DFT code (2 atoms): 30 s on 16 vCPUs (AMD EPYC).", "r²SCAN relaxation of one form of the boundary, with single points of it and of the perfect crystal, in our DFT code, 6 runs (64 to 126 atoms): 300 to 2,126 s each on 16 vCPUs (AMD EPYC, AMD EPYC 9755, Intel Xeon, Intel Xeon 6975P-C).", "r²SCAN single points of the bicrystal and the perfect crystal, in our DFT code (64 atoms): 1,242 s on 16 vCPUs (Intel Xeon).", "search for the weakest cut, on the learned potential PET-MAD (64 atoms): 76 s on 16 vCPUs (AMD EPYC).", "r²SCAN relaxation and single point of the cleaved cell, in our DFT code, 2 runs (64 atoms): 5,476 to 15,177 s each on 16 vCPUs (Intel Xeon).", "PBEsol relaxation of the bulk, in our DFT code (2 atoms): 18 s on 16 vCPUs (AMD EPYC).", "PBEsol single points of the bicrystal and the perfect crystal, in our DFT code (64 atoms): 22 s on one H100.", "PBEsol single point of the cleaved cell, in our DFT code (64 atoms): 29 s on one H100.", "RPBE relaxation of the bulk, in our DFT code (2 atoms): 19 s on 16 vCPUs (AMD EPYC).", "RPBE single points of the bicrystal and the perfect crystal, in our DFT code (64 atoms): 27 s on one H100.", "RPBE single point of the cleaved cell, in our DFT code (64 atoms): 46 s on one H100.", "r²SCAN single points of the bicrystal and the perfect crystal, in our DFT code, 2 runs (68 to 126 atoms): 43 to 75 s each on one H100.", "search for the perfect crystal's weakest flat cut, on the learned potential PET-MAD (36 atoms): 22 s on 8 vCPUs (Intel Xeon).", "r²SCAN relaxation and single point of the cleaved cell, in our DFT code (36 atoms): 60 s on one H100."]}